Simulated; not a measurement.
{"formula": "CuAuSe3S", "space_group": "P2_1/m", "property": "Bader charges", "method": {"name": "r²SCAN, with Bader's analysis of the density", "program": "our DFT code", "known_error": "In our tests on over 100 crystals, our DFT code's and VASP's mean charges of an element differed by 0.01 e in the median, and by about 0.3 e at most, in perchlorates, where our DFT code's match a calculation with all the electrons."}, "notes": ["Sites are numbered by element in the order of the structure's list, and are given only where an element's atoms differ by 0.05 e or more.", "A Bader charge is not an oxidation state: in a salt it's usually smaller, and in an alloy it also counts how the atoms share the space.", "Our own script averages the atoms' charges, and gives any maximum of the density on a bond between two like atoms of a non-metal or metalloid to those atoms.", "The values leave out spin–orbit coupling.", "The remaining notes are on the crystal's structure and ground state.", "r²SCAN puts Cu's and Ag's filled d levels too high, so such a compound's gap is typically 0.6 to 1.1 eV too narrow, and can close."], "structure": {"cell": {"a": 4.494, "b": 7.297, "c": 8.041, "beta": 94.96}, "sites": [["Cu", "2e", 0.4657, 0.25, 0.3482], ["Au", "2a", 0, 0, 0], ["Se", "2e", 0.6512, 0.25, 0.0718], ["Se", "4f", 0.1083, 0.5054, 0.3091], ["S", "2e", 0.5886, 0.25, 0.6279]], "relaxed_in": "r²SCAN", "starting_structure": "a calculated one from the Open Quantum Materials Database"}, "values": {"mean_charges_e": {"Cu": 0.47, "Au": 0.15, "Se": -0.11, "S": -0.31}, "charges_of_unlike_sites_e": {"Se1": -0.28, "Se2": -0.02}, "mean_basin_volumes_Å3": {"Cu": 14.3, "Au": 22.2, "Se": 24.2, "S": 22.4}}, "ground_state": {"method": "r²SCAN", "program": "our DFT code", "energy_above_hull_meV_per_atom": 39, "magnetic_order": "none"}, "run_times": {"this_property": ["Our DFT code, r²SCAN single point with Bader charges (12 atoms, 160 k-points): 41 s on 4 vCPUs (AMD EPYC)."]}}